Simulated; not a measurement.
{"material": "amorphous In₃₁Si₂₇Zn₂₃Sn₁₉ oxide", "family": "amorphous oxide semiconductors", "design": {"base": "In", "second": "Zn", "second_percent": 23, "third": "Sn", "third_percent": 19, "fourth": "Si", "fourth_percent": 27}, "nominal_atomic_percent": {"In": 11.85, "O": 61.76, "Si": 10.33, "Sn": 7.27, "Zn": 8.8}, "method": "One cell of this glass, which learned potentials quenched from the melt and DFT then relaxed. One cell's values scatter about the glass's. Springs kept the hot anions from pairing. So fast a quench leaves more disorder than a real glass has, and the composition may really crystallise or unmix. VASP then calculated the cells in r²SCAN+rVV10 at one k-point, without spin. A cell counts as relaxed if no force is over 0.15 eV/Å. A learned potential proposes how the ions follow a strain or a field, and directions in which it slides are pinned. That can leave one cell's modulus a fifth too high. The moduli are Voigt's averages, an upper bound. Neighbours are counted within 1.32 times the cation's usual distance to its three nearest anions, and their means are over the cations. The mean bond length averages each kind of bond's median. The formation energy is from the elements' crystals and molecules, whose runs had their own cutoff and k-meshes, with no correction. The electrons' responses are plain r²SCAN's. The spectrum is of independent electrons on a finer mesh, with the empty bands raised by HSE06's shift. Tauc's line is fitted where α is 30,000 to 200,000 per cm, and no gap is given where it ends well below the cells' lowest transitions. The index is at 633 nm, from ε∞ in a finite field, with that spectrum's dispersion.", "check_against_measurements": {"summary": "Against measurements on dense films and bulk glasses of oxides and oxynitrides, this method's mean error, and its root-mean-square error in a change, were: density 1% low and 5% (45 cases); Young's modulus 18% low and 21% (29 cases); index 1% high and 3% (34 cases); dielectric constant κ 3% low and 37% (76 cases); Tauc gap 13% low and 23% (31 cases, and 1 with no value). Over amorphous materials of all sorts, they were 1% high and 2% for 50 bond lengths, and 1% high and 13% for 53 coordination numbers. No formation energy or thermal conductivity was compared.", "properties": {"density": {"bar": "met", "least_change_taken_as_resolved": "12%"}, "Young's modulus": {"bar": "missed, with an error in a change of 21% (23% among films), against a bar of 11% and 64% for predicting no change", "least_change_taken_as_resolved": "26%"}, "refractive index": {"bar": "missed, with an error in a change of 4.1% among films, against a bar of 3.5% and 19% for predicting no change", "least_change_taken_as_resolved": "7%"}, "dielectric constant κ": {"bar": "missed, with an error in a change of 37% (45% among films), against a bar of 15% and 90% for predicting no change", "least_change_taken_as_resolved": "57%"}, "mean bond length": {"bar": "missed, with an error in a change of 2.7% among films, against a bar of 2% and 22% for predicting no change", "least_change_taken_as_resolved": "4%"}, "mean coordination number": {"bar": "missed, with an error in a change of 13% (15% among films), against a bar of 10% and 69% for predicting no change", "least_change_taken_as_resolved": "17%"}}}, "atoms_in_the_cell": {"In": 12, "O": 63, "Si": 10, "Sn": 8, "Zn": 9}, "density_g_per_cm3": 5.44, "youngs_modulus_gpa": 115.052, "mean_coordination": 5.0, "mean_bond_length_angstrom": 2.007, "formation_energy_ev_per_atom": -2.082, "bulk_modulus_gpa": 100.136, "shear_modulus_gpa": 43.963, "failures": [], "structure_from_the_learned_potential": {"cubic_cell_side_angstrom": 10.879, "positions_angstrom": {"In": [[0.059, 9.584, 7.47], [8.441, 0.879, 1.339], [7.544, 3.305, 6.641], [6.188, 5.503, 8.834], [6.018, 0.022, 6.491], [3.02, 9.052, 4.985], [5.245, 4.795, 1.188], [10.52, 4.315, 4.508], [8.178, 6.64, 2.285], [9.156, 0.912, 4.647], [8.901, 3.874, 10.57], [6.109, 2.352, 9.734]], "O": [[7.854, 2.825, 4.405], [4.601, 6.791, 8.097], [1.961, 1.578, 1.346], [9.251, 5.221, 8.939], [6.842, 4.291, 10.565], [1.393, 10.268, 9.212], [7.337, 6.884, 4.238], [4.743, 7.596, 5.629], [3.408, 5.593, 2.108], [8.977, 4.855, 3.207], [9.454, 5.958, 0.727], [8.481, 8.713, 2.975], [8.175, 2.711, 8.783], [4.588, 10.601, 4.928], [2.086, 10.699, 4.004], [6.482, 0.532, 8.521], [10.292, 6.979, 4.719], [2.73, 7.963, 9.652], [3.526, 2.338, 3.321], [6.324, 6.911, 1.288], [1.803, 0.235, 6.604], [6.406, 4.602, 2.973], [2.396, 2.85, 5.861], [4.266, 0.343, 1.59], [0.113, 6.276, 7.27], [6.601, 5.175, 6.599], [1.491, 5.144, 10.427], [2.564, 7.575, 3.692], [4.191, 4.82, 4.765], [10.659, 2.298, 5.23], [10.667, 2.742, 10.87], [10.166, 1.081, 2.673], [9.896, 9.889, 5.507], [7.447, 7.291, 9.247], [7.866, 1.195, 6.405], [8.661, 9.584, 8.145], [7.545, 0.287, 3.102], [3.72, 9.3, 7.277], [6.213, 8.836, 7.507], [4.22, 0.434, 9.877], [0.512, 10.078, 0.868], [10.624, 8.19, 9.341], [0.879, 4.231, 2.738], [8.148, 2.947, 1.669], [3.864, 8.038, 1.403], [4.617, 5.531, 10.282], [10.384, 0.783, 7.901], [9.312, 4.493, 6.305], [7.155, 9.564, 5.045], [1.353, 5.498, 5.183], [5.681, 9.348, 0.174], [9.171, 0.424, 10.388], [5.562, 3.5, 8.155], [1.392, 7.282, 1.337], [2.163, 2.018, 8.637], [1.357, 8.214, 6.2], [2.797, 4.722, 7.982], [4.33, 2.908, 0.845], [0.22, 3.671, 7.968], [5.827, 9.052, 2.74], [6.47, 0.964, 0.345], [4.253, 1.243, 6.986], [8.397, 7.433, 6.831]], "Si": [[7.702, 8.291, 7.994], [2.799, 7.113, 2.199], [5.448, 8.273, 1.363], [3.527, 1.806, 1.732], [10.14, 4.942, 7.627], [4.781, 8.084, 7.198], [7.142, 9.639, 3.42], [7.798, 3.715, 3.067], [0.617, 6.824, 5.806], [5.147, 0.004, 0.254]], "Sn": [[8.461, 0.706, 8.504], [2.972, 6.062, 9.408], [3.047, 0.113, 8.294], [8.785, 8.237, 5.079], [5.8, 5.907, 4.947], [0.803, 2.028, 6.95], [3.193, 1.175, 5.028], [1.187, 8.655, 10.604]], "Zn": [[2.903, 4.876, 6.137], [0.509, 5.504, 1.201], [1.018, 10.853, 2.496], [0.24, 0.674, 10.383], [1.264, 3.416, 9.7], [3.746, 3.009, 7.795], [0.35, 2.572, 1.886], [9.328, 6.941, 9.884], [2.824, 4.257, 3.399]]}}, "structure_relaxed_by_dft": {"cubic_cell_side_angstrom": 10.867, "positions_angstrom": {"In": [[0.057, 9.571, 7.467], [8.445, 0.874, 1.346], [7.521, 3.302, 6.64], [6.19, 5.501, 8.824], [6.017, 0.032, 6.492], [3.017, 9.048, 4.982], [5.244, 4.797, 1.182], [10.506, 4.31, 4.503], [8.18, 6.638, 2.286], [9.144, 0.908, 4.646], [8.894, 3.875, 10.562], [6.101, 2.357, 9.741]], "O": [[7.839, 2.82, 4.406], [4.596, 6.783, 8.082], [1.968, 1.581, 1.337], [9.213, 5.219, 8.92], [6.836, 4.292, 10.562], [1.399, 10.259, 9.206], [7.33, 6.882, 4.235], [4.739, 7.595, 5.613], [3.406, 5.583, 2.105], [8.963, 4.853, 3.208], [9.44, 5.941, 0.725], [8.47, 8.716, 2.97], [8.169, 2.708, 8.788], [4.598, 10.599, 4.916], [2.09, 10.693, 4.001], [6.472, 0.529, 8.523], [10.277, 6.976, 4.708], [2.733, 7.964, 9.633], [3.542, 2.33, 3.31], [6.309, 6.891, 1.304], [1.802, 0.235, 6.591], [6.392, 4.596, 2.973], [2.381, 2.854, 5.835], [4.264, 0.328, 1.584], [0.109, 6.269, 7.26], [6.592, 5.181, 6.588], [1.491, 5.142, 10.418], [2.563, 7.564, 3.693], [4.191, 4.807, 4.76], [10.641, 2.295, 5.223], [10.658, 2.739, 10.857], [10.16, 1.077, 2.679], [9.882, 9.871, 5.514], [7.433, 7.293, 9.256], [7.862, 1.194, 6.404], [8.654, 9.577, 8.143], [7.53, 0.299, 3.108], [3.717, 9.298, 7.263], [6.21, 8.826, 7.495], [4.216, 0.434, 9.865], [0.513, 10.064, 0.876], [10.62, 8.175, 9.331], [0.874, 4.222, 2.74], [8.147, 2.945, 1.666], [3.852, 8.03, 1.393], [4.607, 5.513, 10.263], [10.372, 0.784, 7.886], [9.29, 4.487, 6.288], [7.141, 9.553, 5.047], [1.347, 5.49, 5.174], [5.682, 9.325, 0.164], [9.165, 0.407, 10.381], [5.57, 3.497, 8.143], [1.384, 7.272, 1.336], [2.157, 2.017, 8.626], [1.359, 8.207, 6.198], [2.785, 4.717, 7.971], [4.353, 2.894, 0.833], [0.202, 3.665, 7.96], [5.814, 9.042, 2.737], [6.477, 0.951, 0.352], [4.252, 1.254, 6.976], [8.392, 7.418, 6.838]], "Si": [[7.694, 8.285, 7.997], [2.791, 7.103, 2.196], [5.439, 8.258, 1.36], [3.536, 1.797, 1.721], [10.114, 4.939, 7.614], [4.779, 8.078, 7.184], [7.127, 9.637, 3.419], [7.784, 3.711, 3.065], [0.616, 6.819, 5.795], [5.152, 10.861, 0.248]], "Sn": [[8.454, 0.708, 8.504], [2.968, 6.061, 9.394], [3.044, 0.117, 8.283], [8.766, 8.225, 5.081], [5.792, 5.902, 4.933], [0.796, 2.026, 6.938], [3.198, 1.18, 5.019], [1.19, 8.649, 10.595]], "Zn": [[2.895, 4.867, 6.124], [0.499, 5.49, 1.203], [1.018, 10.842, 2.498], [0.245, 0.682, 10.37], [1.264, 3.416, 9.685], [3.752, 3.016, 7.792], [0.355, 2.569, 1.882], [9.316, 6.936, 9.878], [2.82, 4.239, 3.389]]}}, "run_times": ["melt and quench on the learned potential PET-MAD-S 1.6 (with VASP's single points, to correct its pressure), 6 runs (99 to 102 atoms): 2,225 to 6,795 s each on 16 vCPUs (AMD EPYC, Intel Xeon).", "r²SCAN+rVV10 relaxation in VASP, 6 runs (99 to 102 atoms): 562 to 3,397 s each on 16 vCPUs (AMD EPYC, Intel Xeon).", "r²SCAN response to a field in VASP, 4 runs (99 to 102 atoms): 1,547 to 2,931 s each on 16 vCPUs (AMD EPYC, Intel Xeon).", "r²SCAN+rVV10 force constants in VASP, 4 runs (99 to 102 atoms): 1,708 to 2,985 s each on 16 vCPUs (AMD EPYC).", "r²SCAN+rVV10 elastic constants in VASP, 6 runs (99 to 102 atoms): 2,018 to 3,317 s each on 16 vCPUs (AMD EPYC, Intel Xeon).", "HSE06 levels in VASP, 4 runs (99 to 102 atoms): 239 to 432 s each on 16 vCPUs (AMD EPYC).", "r²SCAN optical spectrum in VASP, 4 runs (99 to 102 atoms): 939 to 1,790 s each on 16 vCPUs (AMD EPYC, Intel Xeon)."]}